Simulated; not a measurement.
{"formula": "Cs2AtBr7", "space_group": "I4/mmm", "property": "refractive index and optical absorption", "method": {"name": "r²SCAN+rVV10 by independent particles, moved to HSE06's gap, without excitons, local fields, phonons or spin–orbit coupling", "program": "dft", "known_error": "In our tests on 54 crystals with direct gaps over 1.2 eV, it missed the refractive index measured below the gap by 3% on average, while Abbe numbers were about a quarter too high, and absorption near the edge was often only half the measured."}, "notes": ["Local fields, which are strong in a molecule or a molecular ion, would lower the index most along its bonds, and can halve the birefringence. If p, d or f levels of At form a band edge, spin–orbit coupling mixes them, which can shrink the spread between polarisations.", "The onsets share the error of HSE06's gap. We have no test against measurement on compounds of Po or At, and in our tests on 56 of Tl, Pb or Bi, HSE06 without spin–orbit coupling missed the measured gap by 0.5 eV on average, and was usually too wide.", "Coordinates of k are in the reciprocal axes of the conventional cell.", "The remaining notes are on the crystal's structure and ground state.", "Nearly all the compounds of At from which the hull is built are copies of like elements' compounds, so a missing competing phase is likelier than usual.", "Spin–orbit coupling, left out unless a result names it, is strong in At. In our r²SCAN tests it raised four astatides' formation energies by 0.2 eV per At atom, lowered KAtF₄'s by as much, and narrowed the astatides' gaps by up to 0.9 eV.", "The gap of a halide in r²SCAN+rVV10 is typically 25 to 35% too narrow, by our tests.", "With spin–orbit coupling a gap in r²SCAN+rVV10 is usually too narrow, so it needn't be nearer the real one than the gap without."], "caution": "Some of these results are doubtful; see the notes after them.", "structure": {"cell": {"a": 8.404, "c": 11.776}, "sites": [["Cs", "4d", 0, 0.5, 0.25], ["At", "2a", 0, 0, 0], ["Br", "2b", 0, 0, 0.5], ["Br", "4e", 0, 0, 0.2823], ["Br", "8h", 0.2311, 0.2311, 0]], "relaxed_in": "r²SCAN+rVV10", "starting_structure": "a guess, made by putting other elements into another crystal's structure, with its cell estimated from like compounds, by learned potentials and a fit to DFT's volumes"}, "values": {"refractive_index_at_long_wavelengths": 2.44, "electronic_permittivity": 5.97, "refractive_index_at_589_nm": 3.62, "refractive_index_at_589_nm_by_polarisation": {"across c": 2.83, "along c": 4.84}, "birefringence_at_long_wavelengths": 0.365, "birefringence_at_589_nm": 2.008, "abbe_number": null, "onset_of_direct_absorption_at_1_per_μm_eV": 2.25, "onset_above_band_gap_eV": 0.0, "onset_of_direct_absorption_at_10_per_μm_eV": 2.25, "direct_absorption_at_589_nm_per_μm": 0, "efficiency_of_an_ideal_solar_cell_0.5_μm_thick_by_direct_absorption_percent": 17.5}, "ground_state": {"method": "r²SCAN+rVV10", "program": "dft", "energy_above_hull_meV_per_atom": 63, "magnetic_order": "none"}, "notes_on_the_results": {"notes": ["Every transition is moved up by 0.48 eV, which makes the least direct gap 2.25 eV, as in HSE06. That is also its band gap.", "The transition across r²SCAN+rVV10's least direct gap, at the zone-boundary point k = (0.5, 0, 0.5), is allowed: its Kane energy 2|p|²/m is 6.10 eV, as a mean over polarisations (0.01 across c and 18 along c). That is summed over the 2 transitions within about 0.03 eV of the lowest.", "Some polarisation reaches 1 per μm at 2.25 eV, and at 2.57 eV all of them do, a spread of 0.31 eV. By axis, it is first reached at 2.57 eV across c and 2.25 eV along c.", "Up to 9 eV, the mean ε₂, smoothed by 0.1 eV, has 5 peaks, of which the lowest in energy and the most prominent are 12 at 2.3 eV, 15 at 2.8 eV, 5.0 at 4.0 eV and 3.5 at 8.1 eV.", "The mean index doesn't rise from 656 nm to 486, where it is 3.08 and 2.71, so it has no Abbe number.", "Sunlight (AM1.5G) offers 9.7 mA/cm² above the band gap of 2.25 eV, of which a film 500 nm thick on a mirror, with no reflection at its front, absorbs 9.7. With only the radiative loss of a perfect absorber with that gap, a film's efficiency would be 17.5%.", "Spin–orbit coupling, which is left out, narrows the least direct gap by 0.18 eV, and may move the onsets by as much. The absorption at 589 nm could then be much stronger. A solar cell's efficiency could be far from this one."]}, "run_times": {"this_property": ["HSE06 single point with band energies (10 atoms, 3×3×3 k-mesh, bands at 2 k-points): 21 s on 16 vCPUs (Intel Xeon).", "r²SCAN+rVV10 single point with independent-particle optics, 2 runs (10 atoms, 75 k-points): 44 s (1 k-point for the optics, 23 empty bands) and 9.0 min (70 empty bands, k·p interpolation between the k-points) on 4 vCPUs (Intel Xeon).", "Together these used 44 vCPU-minutes."]}}